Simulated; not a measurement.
{"formula": "In3VCl6", "space_group": "P2_1/c", "property": "magnetic ordering temperature, exchange couplings and magnons", "method": {"name": "r²SCAN+U+rVV10 (U = 1 eV on V) fit to collinear orders' energies, with a classical Monte Carlo", "program": "The DFT code and UppASD 6.0.2", "known_error": "On oxides and fluorides with a U it was mostly too low, and came within a quarter of the measured ordering temperature for 7 of 9 in our first test but only 1 of 11 in a second, where it gave 0.1 to 2 times the measured one, and it was far too high for a ferromagnetic iodide."}, "notes": ["These values belong to the calculated collinear order, which may well not be the real one, and another order would have others.", "The couplings are from the energies of collinear orders, with the relaxed crystal held. 13 runs were made, in cells of up to 40 atoms. The k-meshes have 18 to 36 points.", "The Curie–Weiss temperature is much rougher than an ordering temperature, and can have the wrong sign where couplings compete.", "With the same couplings, quantum spins S would have mean-field and Curie–Weiss temperatures (S + 1)/S times as large as these classical ones.", "With a U the couplings and magnons may still be too strong. Classical spins order too low, which can hide that in the temperature.", "The remaining notes are on the crystal's structure and ground state.", "In our tests on five chlorides and bromides, the gap in r²SCAN with a U was up to 1.5 eV too narrow.", "r²SCAN+U+rVV10 can choose the wrong magnetic order, or give one to a crystal that really has none."], "caution": "Some of these results are doubtful; see the notes after them.", "structure": {"cell": {"a": 6.493, "b": 8.526, "c": 10.766, "beta": 117.71}, "sites": [["In", "2a", 0, 0, 0], ["In", "4e", 0.199, 0.0765, 0.7579], ["V", "2d", 0.5, 0, 0.5], ["Cl", "4e", 0.1655, 0.1403, 0.4782], ["Cl", "4e", 0.2677, 0.7275, 0.9048], ["Cl", "4e", 0.4204, 0.0919, 0.27]], "relaxed_in": "r²SCAN+U+rVV10 (U = 1 eV on V)", "starting_structure": "a calculated one from the Alexandria database"}, "values": {"curie_temperature_K": null}, "ground_state": {"method": "r²SCAN+U+rVV10", "program": "dft", "energy_above_hull_meV_per_atom": 86, "magnetic_order": "ferromagnetic", "kind_of_order_is_decided_in_this_method": false}, "notes_on_the_results": {"notes": ["The fit is too poor for any of the figures below to be given as a value. Such a misfit comes from couplings of more than two spins, from orbitals that are filled differently in different orders, or from longer couplings than could be fitted.", "They are fitted to E = −Σ J e·e over pairs of unit vectors, so a positive J favours parallel spins. There are 4 couplings, out to 8.5 Å, which take in those of longer bonds. Of the couplings, 2 are too small to tell from none, and taken as none. The fit misses the energies by 0.19 meV per spin, where those energies span 1.8 meV per spin. The spins are V 2.0 μB, by the orders' net moments.", "The chief couplings in meV, each with the first atom's number of such neighbours: V–V +0.36 (2 at 6.49 Å), +0.30 (4 at 6.87 Å).", "All of one atom's couplings add up to: V +1.92 meV.", "In the model this order is stable against every small turn, so no spiral, canting or other order lies lower.", "In a classical Monte Carlo (UppASD) it orders at 5.3 K, against 7.4 K in mean field. The Curie–Weiss temperature is +7.4 K for these classical spins.", "Magnons, by UppASD's linear spin-wave theory without anisotropy: their band is 3.8 meV wide, and the stiffness D of ħω = Dq² is 13 meV Å², the geometric mean of three principal values that run from 8.6 to 24. That is an exchange stiffness A of 0.04 pJ/m.", "The remaining notes are on the crystal's structure and ground state.", "The magnetic order is undecided, since the lowest states are too close to rank with confidence.", "The gap depends on the order: in r²SCAN+U+rVV10 and on the same k-points, another state, with opposed spins and no net moment, has a gap that is 0.11 eV wider."]}, "run_times": {"this_property": ["r²SCAN+U+rVV10 single point, 13 runs (spin-polarised): from 15 s (20 atoms, 36 k-points) to 1.8 min (40 atoms, 24 k-points) on 16 vCPUs (Intel Xeon), summing to 12 min.", "UppASD, classical Heisenberg Monte Carlo temperature scan with the model's ground state and spin waves (2 spins and 6 couplings per cell, supercells of some thousands of spins): 15 s on 16 vCPUs (AMD EPYC).", "Together these used 3.2 vCPU-hours."]}}